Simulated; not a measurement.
{"formula": "HfNb11", "space_group": "Cmmm", "property": "relaxed structure and formation energy", "method": {"name": "r²SCAN", "program": "dft", "known_error": "On alloys and other crystals with few anions or none in our tests, it missed measured formation enthalpies by 0.05 eV per atom and volumes by 1.5% on average. Its competing phases and elements may have used any of our builds. Put on one zero, their energies agreed within 0.13 meV per atom in nine of ten, but about one magnetic run in fifty ended in another state."}, "notes": ["A learned potential took the relaxation's first steps, and DFT finished it. No distortion of lower symmetry was looked for, except any that an order of spins or orbitals brings, so the crystal may be unstable against one.", "The values with spin–orbit coupling rest on a further run, with no atom moved. All the others leave it out.", "The hull is built from a list of measured and predicted phases of these elements, in the same method. Most of those were relaxed by a learned potential and then loosely by DFT, which in a few left the potential's cell as it was.", "In our tests the cohesive energies of 22 transition metals missed by 0.4 eV per atom on average, and a compound carries its elements' errors in proportion.", "The states at the Fermi level are averaged over about 0.1 eV.", "A label such as Nb1 counts that element's sites, in the structure's order.", "The formation energy is relative to hcp Hf and bcc Nb.", "Our list of phases has no other structure of this formula, so none was compared."], "values": {"formation_energy_eV_per_atom": 0.022, "energy_above_hull_meV_per_atom": 22, "cohesive_energy_eV_per_atom": 6.4, "band_gap_eV": 0.0, "states_at_fermi_level_per_eV_per_atom": 1.4, "unenhanced_sommerfeld_coefficient_mJ_per_K2_per_mol_of_atoms": 3.3, "density_g_per_cm3": 9.06, "volume_Å3_per_atom": 18.34, "magnetic_order": "none", "formation_energy_with_spin_orbit_eV_per_atom": 0.02, "band_gap_with_spin_orbit_eV": 0.0, "states_at_fermi_level_with_spin_orbit_per_eV_per_atom": 1.41, "dimensions_of_bonding": 3, "is_polar": false, "nearest_neighbours_Å": {"Nb–Nb": 2.81, "Hf–Nb": 2.93}, "neighbours": {"Hf": "14 Nb (8 at 2.93 to 2.94 and 6 at 3.30 to 3.33 Å)", "Nb1": "12 Nb (4 at 2.83, 4 at 2.93 and 4 at 3.32 Å) and 2 Hf at 3.33 Å", "Nb2": "12 Nb (8 at 2.84 to 2.90 and 4 at 3.33 to 3.36 Å) and 2 Hf at 3.30 Å", "Nb3": "14 Nb (8 at 2.81 to 2.88 and 6 at 3.32 to 3.33 Å)", "Nb4": "12 Nb at 2.82 to 3.50 Å and 2 Hf at 2.93 Å", "Nb5": "13 Nb at 2.81 to 3.37 Å and 1 Hf at 2.94 Å"}, "lowest_mixture_of_other_formulas": [{"formula": "Nb", "share_of_atoms": 0.917}, {"formula": "Hf", "share_of_atoms": 0.083}], "energy_above_that_mixture_meV_per_atom": 22}, "structure": {"cell": {"a": 4.709, "b": 14.047, "c": 6.654}, "sites": [["Hf", "2a", 0, 0, 0], ["Nb", "2d", 0, 0, 0.5], ["Nb", "4i", 0, 0.3354, 0], ["Nb", "4j", 0, 0.3334, 0.5], ["Nb", "4l", 0, 0.5, 0.2627], ["Nb", "8n", 0, 0.172, 0.2517]], "relaxed_in": "r²SCAN", "before_relaxation": {"source": "a guess, made by putting other elements into another crystal's structure, and relaxing or resizing it with learned potentials", "space_group": "Cmmm", "cell": {"a": 4.713, "b": 14.131, "c": 6.671}, "sites": [["Hf", "2a", 0, 0, 0], ["Nb", "2d", 0, 0, 0.5], ["Nb", "4i", 0, 0.3363, 0], ["Nb", "4j", 0, 0.3329, 0.5], ["Nb", "4l", 0, 0.5, 0.2616], ["Nb", "8n", 0, 0.1709, 0.2532]]}}, "notes_on_the_results": {"notes": ["The relaxed crystal is itself among the listed phases, one built by analogy with a form of HfNb₅Re₆.", "No lower state came from starting with parallel or opposed spins."]}, "run_times": {"relaxation_and_ground_state": ["The learned potential PET-MAD, first guess at the structure, which DFT may not use (12 atoms): 9 s on 4 vCPUs (AMD EPYC).", "r²SCAN single point, 12 runs (12 atoms): from 12 s (144 k-points, light settings) to 28 s (144 k-points, spin-polarised, light settings) on 4 vCPUs (AMD EPYC), summing to 4.5 min.", "r²SCAN single point, 2 runs (12 atoms): 13 s (432 k-points) and 15 s (144 k-points, spin-polarised, light settings) on 16 vCPUs (AMD EPYC).", "r²SCAN relaxation, 2 runs (12 atoms): 12 s (162 k-points, 6 steps) and 28 s (432 k-points, 5 steps) on 16 vCPUs (AMD EPYC).", "r²SCAN single point with band energies (12 atoms, 192 k-points, bands at 188 k-points): 14 s on 16 vCPUs (AMD EPYC).", "r²SCAN single point with density of states (12 atoms, 72 k-points, 576-point k-mesh for the density of states): 11 s on 16 vCPUs (AMD EPYC).", "r²SCAN+SOC single point with density of states (12 atoms, 72 k-points, 576-point k-mesh for the density of states): 29 s on 16 vCPUs (AMD EPYC).", "Together these used 51 vCPU-minutes."]}}